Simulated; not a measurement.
{"formula": "Rb2Cu2US4", "space_group": "C2/m", "property": "orbital make-up of the electronic states", "method": {"name": "r²SCAN, with Löwdin's projections of the states", "program": "our DFT code", "known_error": "In our tests on 61 crystals, our DFT code and VASP agreed within 0.05 eV on a centre and 1 point on a share nine times in ten, but another choice of orbitals often changes a share by 10 to 60% of itself, and typically moves a centre by 0.1 eV, or by 0.3 for an early metal's d and 0.7 for a metal's p."}, "notes": ["Our DFT code projects the states on free atoms' orbitals, made orthogonal by Löwdin's method, and our own script averages over energy, so counts and shares are approximate.", "A shell's centre is the mean energy of the middle 80% of its filled states, over all its element's atoms, and its marks are the means around their 10% and 90% points. Its count includes its share of the bonds, so a formally empty shell has one too.", "Energies are from the valence-band top, and states are counted down to −12 eV, or −17 for Rb 4p, U 6d and S 3p. A shell may have gaps between its marks, so its centre is a mean and needn't be a level. Weight in a distant band can pull a mark far out, and the centre too.", "In reality the 5f states of U are much changed by spin–orbit coupling and by correlation, which are left out, so their figures are only a rough guide.", "The shares of the highest filled and the lowest empty state are means over any states that are degenerate with them. Those within 0.3 eV can differ, since a flatter band nearby can outweigh that state.", "The rest of the states lies in shells that aren't named, such as most elements' outer s, or in no orbital, as between the atoms. Most metals' empty p shells aren't projected on, so their neighbours' counts and shares take in part of that weight.", "The d shell of U is wide enough to take in part of the neighbours' states, so its weight in the filled states can be too high.", "These states are calculated without spin–orbit coupling, which would split Rb 4p.", "The remaining notes are on the crystal's structure and ground state.", "A partly filled 5f shell has several states in r²SCAN, and a calculation can end in one that is up to 0.1 eV per atom above the lowest, with another gap and another ranking of the magnetic orders.", "The ground state's moments on uranium are the spins alone, without the orbital moments that spin–orbit coupling brings. The real moments on uranium, and their order, may be quite different, or they may vanish.", "r²SCAN puts the filled 5f levels of uranium too high and the empty ones too low, so the real gap may be much wider than r²SCAN's.", "r²SCAN can choose the wrong magnetic order, or give one to a crystal that really has none."], "caution": "The crystal's structure or ground state is in some doubt; see the notes after the results.", "values": {"filled_shells": {"Rb 4p": {"electrons_per_atom": 6.0, "centre_eV": -12.09, "lower_mark_eV": -12.5, "upper_mark_eV": -11.9}, "Cu 3d": {"electrons_per_atom": 9.7, "centre_eV": -2.48, "lower_mark_eV": -4.2, "upper_mark_eV": -1.3}, "U 6d": {"electrons_per_atom": 2.4, "centre_eV": null, "lower_mark_eV": null, "upper_mark_eV": -1.8}, "U 5f": {"electrons_per_atom": 2.9, "centre_eV": -0.97, "lower_mark_eV": -3.3, "upper_mark_eV": -0.3}, "S 3p": {"electrons_per_atom": 4.8, "centre_eV": -3.7, "lower_mark_eV": -5.3, "upper_mark_eV": -1.5}}, "shares_within_0.3_eV_of_the_valence_band_top_percent": {"U 5f": 80, "S 3p": 11, "U 6d": 4, "Cu 3d": 3, "the rest": 2}, "shares_within_0.3_eV_of_the_conduction_band_bottom_percent": {"U 5f": 81, "S 3p": 11, "Cu 3d": 3, "U 6d": 1, "the rest": 4}, "shares_of_the_highest_filled_state_percent": {"U 5f": 83, "S 3p": 14, "Cu 3d": 2, "the rest": 1}, "shares_of_the_lowest_empty_state_percent": {"U 5f": 79, "S 3p": 12, "Cu 3d": 4, "U 6d": 1, "the rest": 5}}, "structure": {"cell": {"a": 14.443, "b": 3.999, "c": 7.809, "beta": 109.32}, "sites": [["Rb", "4i", 0.1369, 0, 0.5617], ["Cu", "4i", 0.3198, 0, 0.0162], ["U", "2a", 0, 0, 0], ["S", "4i", 0.1973, 0, 0.16], ["S", "4i", 0.4774, 0, 0.2249]], "relaxed_in": "r²SCAN", "starting_structure": "a calculated one from the Alexandria database"}, "ground_state": {"method": "r²SCAN", "program": "our DFT code", "energy_above_hull_meV_per_atom": 0, "magnetic_order": "antiferromagnetic", "kind_of_order_is_decided_in_this_method": false}, "notes_on_the_results": {"notes": ["Part of U 6d lies far down, among the s bands, which pull its lower mark down to −13.5 eV, and can pull its centre too, which comes out at −5.38 eV, so neither is given as a value.", "The highest energy at which Rb 4p holds most of the states is −11.78 eV, and the next band begins 5.70 eV above that.", "The remaining notes are on the crystal's structure and ground state.", "The magnetic order is undecided, since the lowest states are too close to rank with confidence.", "The gap depends on the order: in r²SCAN and on the same k-points, another state, with a net moment of 2.0 μB per formula unit, has a gap that is 0.12 eV narrower."]}, "run_times": {"this_property": ["Our DFT code, r²SCAN single point with density of states (18 atoms, 8×8×8 k-mesh, 15×15×15 k-mesh for the density of states, spin-polarised): 12 min on 16 vCPUs (Intel Xeon)."]}}